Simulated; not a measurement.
{"step": "cyclo[CH(SiH)CHCHCHCH]* → (Cp)* + SiH*", "abbreviations": {"Cp": "cyclopentadienyl, C5H5"}, "face": "hexagonal MoSi₂(10-11)", "about": "Part of a network of reactions for the thermal atomic layer deposition of MoSi2 on itself. The slab was cut from the crystal at rev-vdW-DF2's lattice (a = 4.612, c = 6.600 Å), and is 6.8 Å thick, with its lowest 45% of atoms held and Si outermost. In rev-vdW-DF2 it had the lowest surface energy, by only 0.7%, of 24 endings of 6 low-index faces that aren't polar, each in its smallest cell, at chemical potentials midway between those of the film's equilibria with its two neighbouring solids. In rev-vdW-DF2's tests of this slab with Cl, CO and an adatom, a finer k-mesh than the energies' moved an energy of adsorption by up to 0.02 eV (1.5%), a wider cell (where the site was the same) by 0.02 eV (1.3%), and more held layers by 0.03 eV (2.0%), where the percentages are of those energies' mean size. The solid MoSi2 of a cycle's reactions is the usual form, against which this one's static energy is +0.028 eV an atom in rev-vdW-DF2. The film is taken to be this form of the crystal, though it may grow in another, or be amorphous.", "method": "Plane-wave PAW DFT in our DFT code. rev-vdW-DF2 made the structures and vibrations, from starts that learned potentials proposed, and r²SCAN+rVV10, optB88-vdW and RPBE are single points on those structures. optB88-vdW is close kin to rev-vdW-DF2, so their agreement shows little, and RPBE has no dispersion, so it binds large fragments too weakly. A star marks what is adsorbed. Each fragment is alone in its cell on a clean face, where a film that grows is crowded and rough. Energies are electronic, with no zero-point energy unless they say so. The slab is Mo18Si42, with its lowest 27 atoms held, in a cell of 1.07 nm² by 25 Å, with a dipole correction. Its k-mesh is 2×2 shifted for structures and 3×3 for energies, which are extrapolated from a Gaussian smearing of 0.2 eV. Each energy had a search for lower electronic states. rev-vdW-DF2's also tested for a magnet, and the other methods have spin only where it found one. Wavenumbers are with the slab held still, so by the reduced mass the stretch of a bond to one of its atoms is too low, by up to about half where that atom is much the lighter. Reactants and products are each at their lowest found, and apart, from runs that aren't among those timed here. Atoms count as bonded within 1.22 times the sum of their covalent radii plus 0.1 Å, and hollows of different stacking aren't told apart.", "search": "The learned potential PET-MAD began 18 scans and 40 guesses with the bonds half made, and refined the lowest, which it also tried at 24 other places. Another learned potential climbed from 32 copies of the lowest tops. DFT tried 3 of the lowest paths, and a lower one may exist. Moves between sites and conformers are taken to be faster than the step. One calculator jumped between all these structures, which is the likely cause of any warning on its trajectory's energy.", "known_errors": ["Against 15 barriers of small molecules on Ru, Rh, Ir and NiAl, derived from measurements (three are those of functionals that match molecular beams, one of them RPBE), the mean absolute error was 0.41 eV (46% of the mean size) in rev-vdW-DF2, 0.50 (55%) in r²SCAN+rVV10, 0.35 (39%) in optB88-vdW and 0.16 (18%) in RPBE. On average rev-vdW-DF2 put the 7 from the gas 0.56 eV (77%) too low, the 5 splittings on the surface 0.29 eV (31%) too low and the 3 recombinations 0.28 eV (22%) too high. In rev-vdW-DF2, 29 differences between them of over 0.2 eV (0.87 on average) were 58% off, and 86% had the right sign. So rev-vdW-DF2 missed our pass mark (0.2 eV and 25%, with differences under 50% off and 85% right in sign). RPBE met it. Trends between faces are barely tested. No measured case had a halogen, a precursor or a large ligand, or was on Mo or a silicide.", "A random 162 steps were searched again on PET-MAD alone, about three times as hard and from another seed. In rev-vdW-DF2 its top was over 0.1 eV lower (about 14% of a typical barrier) in 24, and that much higher in 11. Only 10 of the lower ones were converged saddles that lead to the products, and those were at most 0.5 eV lower.", "As a test of the program alone, VASP made r²SCAN+rVV10 single points on the same structures for 1099 steps of smaller fragments without spin. Its barriers differed from our DFT code's by a mean 0.004 eV (0.6% of their mean size), and by at most 0.03."], "outcome": "The top is a saddle that was converged on DFT's forces, with a negative curvature along its mode. DFT relaxations from its two sides gave the structures before and after it. Those could stop at 0.05 eV/Å, so either may be a shelf and no true minimum.", "top_above_the_reactants_eV": {"rev-vdW-DF2": 0.82, "r²SCAN+rVV10": 0.88, "optB88-vdW": 0.83, "RPBE": 0.81, "range": "0.07 eV, 8% of their mean size (0.06 eV without RPBE)"}, "reaction_energy_eV": {"rev-vdW-DF2": 0.3, "r²SCAN+rVV10": 0.37, "optB88-vdW": 0.32, "RPBE": 0.15, "range": "0.22 eV, 77% of their mean size (0.07 eV without RPBE)", "signs": "agree"}, "rates": {"about": "By transition-state theory, at kT/h over the highest in free energy of the top and the two sides, with no tunnelling, diffusion or count of equivalent paths. Where two fragments meet, a constant is per site, and is to be multiplied by both coverages. The adsorbate's atoms vibrate harmonically on a rigid slab, with imaginary modes and those under 50 cm⁻¹ raised to that, which understates the entropy of what is loosely bound.", "°C": [200, 300, 400], "forward": {"rev-vdW-DF2_zero_point_change_to_the_top_eV": -0.05, "rev-vdW-DF2_prefactor_over_the_top_at_300_°C_per_s": "2.8e+13", "log10_rate_constant_per_s": {"rev-vdW-DF2": [5.2, 6.7, 7.8], "r²SCAN+rVV10": [4.5, 6.2, 7.3], "optB88-vdW": [5.1, 6.6, 7.7], "RPBE": [5.3, 6.8, 7.8], "range": [0.8, 0.6, 0.5], "range_without_RPBE": [0.7, 0.5, 0.5]}}, "backward": {"rev-vdW-DF2_zero_point_change_to_the_top_eV": -0.03, "rev-vdW-DF2_prefactor_over_the_top_at_300_°C_per_s": "1.4e+12", "log10_rate_constant_per_s": {"rev-vdW-DF2": [6.9, 7.8, 8.5], "r²SCAN+rVV10": [6.9, 7.8, 8.5], "optB88-vdW": [6.9, 7.9, 8.5], "RPBE": [5.4, 6.6, 7.4], "range": [1.5, 1.3, 1.1], "range_without_RPBE": [0.0, 0.1, 0.0]}}}, "in_rev-vdW-DF2": {"apart": {"cyclo[CH(SiH)CHCHCHCH]*": "Si to 2 Mo and 3 Si; C to 1 Si (×2)", "(Cp)*": "C to 1 Si (×2)", "SiH*": "Si to 2 Mo and 3 Si"}, "along_the_path": {"before": {"eV_against_the_top_on_the_structures_mesh": -0.81, "parting_Si1–C3_Å": 1.96, "bonded": "Si to 2 Mo and 3 Si; C to 1 Si (×2)"}, "top": {"eV_against_the_top_on_the_structures_mesh": 0.0, "parting_Si1–C3_Å": 2.89, "bonded": "Si to 2 Mo and 3 Si; C to 1 Si (×2)"}, "after": {"eV_against_the_top_on_the_structures_mesh": -0.28, "parting_Si1–C3_Å": 3.88, "bonded": "Si to 2 Mo and 3 Si; C to 1 Si"}}, "at_the_top": {"bonds_to_the_slab_Å": {"Si1–Si(s)": [2.52, 2.59, 2.93], "Si1–Mo(s)": [2.56, 2.58], "C9–Si(s)": [2.05], "C11–Si(s)": [2.03]}, "own_bonds_Å": {"Si1–H2": 1.5, "C3–C5": 1.4, "C5–C7": 1.39, "C7–C9": 1.47, "C3–C11": 1.46, "C9–C11": 1.53}, "bader_charge_e": -0.83, "bader_charges_e": {"Si1": 0.6, "C3": -0.08, "C5": -0.01, "C7": -0.07, "C9": -0.47, "C11": -0.47}, "work_function_eV": {"clean": 5.07, "with_it": 4.12}, "d_band_centre_of_the_bonded_atoms_when_clean_eV": -0.19, "largest_move_of_a_slab_atom_Å": 0.53, "wavenumbers_cm-1": "114i 84 110 145 159 218 231 271 297 516 556 574 624 724 754 774 804 820 881 900 929 968 1022 1062 1080 1191 1207 1303 1392 1427 2076 2954 2988 3108 3118 3131", "structure_Å": "Si1 0.00 0.00 0.50; H2 -0.16 -0.49 1.91; C3 1.81 1.36 2.30; H4 2.06 0.32 2.52; C5 0.85 2.13 2.98; H6 0.12 1.74 3.69; C7 0.97 3.46 2.60; H8 0.38 4.29 2.98; C9 1.96 3.58 1.52; H10 2.64 4.45 1.53; C11 2.58 2.19 1.38; H12 3.67 2.16 1.51; Mo(s) 1.33 -0.86 -1.55; Mo(s) -0.14 1.89 -1.22; Si(s) 2.35 1.44 -0.49; Si(s) -0.83 -2.18 -0.63; Si(s) -2.40 0.56 -0.01; Si(s) 0.50 3.83 0.10"}}, "run_times": ["a search for a fragment's poses with the learned potential PET-MAD (72 atoms): 708 s on 16 vCPUs (AMD EPYC).", "a search for a step's saddles with the learned potential PET-MAD (72 atoms): 402 s on 16 vCPUs (AMD EPYC).", "rev-vdW-DF2 search for a saddle and its ends in our DFT code, with the learned potential PET-MAD choosing the steps (72 atoms): 1,018 s on 16 vCPUs (Intel Xeon).", "rev-vdW-DF2 relaxation of a slab in our DFT code (60 atoms): 35 s on 16 vCPUs (Intel Xeon).", "rev-vdW-DF2 single point on a slab in our DFT code, with a search for lower electronic states, 3 runs (60 to 72 atoms): 21 to 357 s each on 16 vCPUs (AMD EPYC, Intel Xeon).", "r²SCAN+rVV10 single point on a slab in our DFT code, with a search for lower electronic states, 2 runs (60 to 72 atoms): 84 to 94 s each on 16 vCPUs (AMD EPYC, Intel Xeon).", "optB88-vdW single point on a slab in our DFT code, with a search for lower electronic states, 2 runs (60 to 72 atoms): 38 to 40 s each on 16 vCPUs (AMD EPYC, Intel Xeon).", "RPBE single point on a slab in our DFT code, with a search for lower electronic states, 2 runs (60 to 72 atoms): 33 to 34 s each on 16 vCPUs (AMD EPYC, Intel Xeon).", "searches for saddles and their ends with a learned potential, and not DFT (72 atoms): 31 s on one shared H100.", "rev-vdW-DF2 force constants of an adsorbate by finite differences in our DFT code, 2 runs (72 atoms): 300 to 605 s each on 16 vCPUs (AMD EPYC, Intel Xeon)."]}